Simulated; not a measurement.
{"formula": "Pd3PtCu", "space_group": "P2_1/m", "property": "magnetic ground state among collinear orders", "method": {"name": "r²SCAN", "program": "dft", "known_error": "On metals with no moment on V to Ni or in an f shell in our tests, it told rightly whether a magnet has a net moment or is an antiferromagnet in 4 of 7, gave moments to 7 of 18 that have no magnetic order, and made weak magnets' moments several times too large. Its competing phases and elements may have used any of our builds. Put on one zero, their energies agreed within 0.13 meV per atom in nine of ten, but about one magnetic run in fifty ended in another state."}, "notes": ["The moments are spins alone, and a site's is that within a sphere whose radius is about 0.4 of its atom's shortest bond.", "A label such as Pd1 counts that element's sites, in the structure's order.", "The values with spin–orbit coupling rest on a further run, with no atom moved and the spins started along c. All the others leave it out.", "The magnetic orders were compared without spin–orbit coupling, which is strong on Pt, and can change which is lowest."], "caution": "Some of these results are doubtful; see the notes after them.", "structure": {"cell": {"a": 4.717, "b": 4.513, "c": 7.193, "beta": 109.2}, "sites": [["Pd", "2e", 0.0365, 0.25, 0.4014], ["Pd", "2e", 0.4414, 0.25, 0.1978], ["Pd", "2e", 0.8318, 0.25, 0.9965], ["Pt", "2e", 0.6304, 0.25, 0.6052], ["Cu", "2e", 0.2293, 0.25, 0.8011]], "relaxed_in": "r²SCAN", "starting_structure": "a calculated one from the Alexandria database"}, "values": {"magnetic_order": "ferromagnetic", "kind_of_order_is_decided_in_this_method": true, "net_moment_μB_per_formula_unit": 1.34, "magnetisation_T": 0.22, "site_moments_μB": {"Pd1": 0.32, "Pd2": 0.3, "Pd3": 0.3, "Pt": 0.41, "Cu": 0.05}, "spin_polarisation_at_fermi_level_percent": -61, "with_spin_orbit": {"sizes_of_spin_moments_μB": {"Pd": 0.24, "Pt": 0.32}, "net_spin_moment_μB_per_formula_unit": 1.04}, "without_it_on_the_same_k_points": {"sizes_of_spin_moments_μB": {"Pd": 0.31, "Pt": 0.42}, "net_spin_moment_μB_per_formula_unit": 1.35}, "list_of_orders": [{"order": "parallel spins", "energy_meV_per_magnetic_atom": 0}, {"order": "spins opposed in all of the Pd2–Pd2 pairs at 3.81 Å (0.1 μB on Pd and 0.2 μB on Pt)", "energy_meV_per_magnetic_atom": 7.7}, {"order": "no moments", "energy_meV_per_magnetic_atom": 8.0}]}, "ground_state": {"method": "r²SCAN", "program": "dft", "energy_above_hull_meV_per_atom": 53}, "notes_on_the_results": {"notes": ["By their coarse meshes of k-points, the list's energies can be several meV off.", "The polarisation is averaged over about 0.1 eV, and is negative since it favours the minority spin.", "DFT often gives a metal weak moments that the real one lacks, so this one's may not be real.", "This is the lowest state found from 40 collinear starts. The list's distances and energies, per Pd or Pt atom, are from rougher runs with fewer k-points, on the structure relaxed from parallel spins. With the two compared states relaxed and with the full k-points, the best other state lies 8.2 meV per Pd or Pt atom higher."]}}